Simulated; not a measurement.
{"formula": "Li2Ga", "space_group": "Cmcm", "property": "Seebeck coefficient against doping and temperature", "of": {"carriers": "holes"}, "method": {"name": "Boltzmann equation at a constant relaxation time, on HSE06's bands with spin–orbit coupling, as our own script fitted them to its levels and r²SCAN's", "program": "The DFT code and BoltzTraP2 26.3.1", "known_error": "In our tests on five undoped semimetals at 300 K, it had the wrong sign in two, and missed the measured coefficients by 8 to 79 μV/K, while it gave another, Fe₂VAl, a false gap of about 1 eV. In later tests with the DFT code on ScAs and WSi₂, whose bands overlap by over 1 eV, it had the right signs, and missed their small coefficients by up to 7 μV/K. Our only test on a doped crystal whose bands overlap by over 0.1 eV in r²SCAN was Cu₃SbSe₄, which is really a semiconductor, and there it missed measured coefficients by up to 370 μV/K."}, "notes": ["Each mass is that of one parabolic band with as many holes and the same conductivity or Seebeck coefficient. Those are of the holes alone, and count the undoped crystal's own among them.", "The values without an axis are for grains of all orientations side by side.", "While one sign of carrier conducts, the coefficient depends on how the relaxation time changes with energy, and not on its length. The second set of values has scattering in proportion to the density of states, which in doped crystals missed measurements by more, nearly always falling short, and sometimes had the wrong sign. Among undoped semimetals it had the measured sign in CoSi, NbP, NbAs, TaAs and ScAs, but on r²SCAN's bands not in Fe₂VAl.", "Doping only moves the Fermi level in the static crystal's bands, which is crude at 10²¹ per cm³. Phonon drag and polarons are left out, and whether the crystal can be so doped or so heated isn't calculated."], "caution": "Some of these results are doubtful; see the notes after them.", "structure": {"cell": {"a": 4.505, "b": 9.421, "c": 4.315}, "sites": [["Li", "4c", 0, 0.0872, 0.25], ["Li", "4c", 0, 0.7396, 0.25], ["Ga", "4c", 0, 0.4242, 0.25]], "relaxed_in": "r²SCAN", "starting_structure": "a measured one from the Crystallography Open Database"}, "values": {"seebeck_coefficient_microvolt_per_K": null}, "ground_state": {"method": "r²SCAN", "program": "dft", "energy_above_hull_meV_per_atom": 0, "magnetic_order": "none"}, "notes_on_the_results": {"notes": ["The interpolation misses further points by about 28 meV, which is more than our check allows. So the figures are only a guide, and aren't counted as this crystal's values.", "The bands are r²SCAN's, corrected by a fit to HSE06's own levels at 92 k-points. Near the edges the fit misses a point that is left out of it by about 8 meV, on average.", "The bands have an overlap of 3.98 eV, against an overlap of 3.48 eV in r²SCAN with spin–orbit coupling. A narrow gap or an overlap can change much with the method, and these results with it.", "Within 0.3 eV of their top, the valence bands have maxima at a point near k = (0.22, 0.99, 0) (2 valleys), at a point near k = (0, 0.9, 0) (2 valleys, 0.14 eV lower) and at the zone-boundary point k = (0, 0, 0.5) (one valley, 0.23 eV lower). Here k is in the reciprocal axes of the conventional cell. Valleys with a barrier of under 15 meV between them count as one.", "BoltzTraP2 interpolated the bands from 734 k-points that symmetry leaves distinct, and misses further points in and around the overlap by about 28 meV.", "If the real crystal has a gap, even HSE06 may leave it too narrow or closed, since the structure was relaxed without one, which can move the bonds that set it.", "The undoped crystal's own electrons and holes change the coefficient by 10 μV/K or more up to 10²¹ per cm³ at 300 K, up to 10²¹ at 600 K and up to 10²¹ at 900 K, and the second set's often at heavier doping and lower temperature too. Those values hang on the overlap, and on giving electrons and holes the same relaxation time.", "The undoped values hang on the overlap, and the coefficient above all on the assumption that electrons and holes have the same relaxation time. At 300, 600 and 900 K the two sets disagree even in its sign, so the bands alone don't settle it.", "The highest power factor is sought among the dopings of 10¹⁷ to 10²¹ per cm³ that give the coefficient the carriers' own sign, and leave the Fermi level within 0.5 eV of the overlap. At 300, 600 and 900 K it is still rising at one of those limits. At 300, 600 and 900 K its coefficient is under 100 μV/K in size, so the carriers' own conduction of heat would leave a poor thermoelectric."]}, "run_times": {"this_property": ["r²SCAN+SOC single point with band energies, 8 runs (6 atoms, 640 k-points): from 6 s (bands at 24 k-points) to 24 s (bands at 278 k-points) on 16 vCPUs (Intel Xeon), summing to 2.2 min.", "Gaussian-process model of a hybrid's correction to the bands, 4 runs: 1 to 2 s each on 4 vCPUs (AMD EPYC), summing to 7 s.", "HSE06+SOC single point with band energies, 3 runs (6 atoms, 90 k-points, light settings): from 45 s (bands at 28 k-points) to 75 s (bands at 20 k-points) on 16 vCPUs (Intel Xeon), summing to 2.9 min.", "BoltzTraP2, band interpolation and Boltzmann transport (6 atoms, 7 bands, 734 irreducible k-points): 54 s on 4 vCPUs (AMD EPYC).", "BoltzTraP2, band interpolation and search for valleys (6 atoms, 7 bands, 734 irreducible k-points): 31 s on 4 vCPUs (AMD EPYC).", "Together these used 87 vCPU-minutes."]}}